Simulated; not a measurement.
{"property": "how strain changes a hop's barrier", "host": "quartz-type GeO2", "formula": "GeO2", "defect": "an interstitial Au", "symbol": "Au_i", "method": "Plane-wave PAW DFT, in a supercell of 126 sites with one k-point away from Γ, Gaussian smearing of 0.01 eV and no symmetry, at 0 K and without vibrations, dispersion or spin–orbit coupling. The starts are the lowest form and the highest saddle of the lowest path for long-range travel that a search with elastic bands had found in r²SCAN, without strain and with an older build. r²SCAN relaxed the atoms to 0.005 eV/Å without strain, and to 0.01 at each strain of the series. The saddle, to twice those forces, came from a minimum-mode search that tested its curvature and order once but not its ends, and was mostly followed by relaxations across that mode and our own Newton steps along it. HSE06 and PBEsol each moved the atoms again, without strain. Each method has its own lattice and elastic constants, and its cutoff's middle is 570 eV in r²SCAN, 510 eV in HSE06 and 510 eV in PBEsol. Each relaxed cell was searched for lower electronic states. A strained one starts from the unstrained structure and magnetic order, so another form may come lower under strain. Dipoles come from the stress less the perfect supercell's, averaged over the defect's own symmetry. Charged formation energies have Kumagai and Oba's correction, with r²SCAN's static permittivity and its slope in the strain. Their dipoles take the band edge's own slope, in place of the program's estimated offset. A barrier is a plain difference of energies.", "known_error": "This kind missed its check against measurements. The main methods missed five measured migration volumes, all small, by 93% of their mean size on average. Only one was in a host with a gap, germanium, where r²SCAN has the right sign but over twice the size. No saddle's anisotropy was checked. A migration volume can depend on the supercell's size, mostly in oxides and Ge. In r²SCAN a larger supercell changed 13 of 77 migration volumes by over 10% and 0.5 Å³, with a median of 19% among those. Ten of them were among the 32 in oxides, and two among the five in Ge.", "definitions": "Strain and stress are positive in tension. The conventional cell's a lies along x and its b in the plane of x and y, and tensors are listed as xx, yy, zz, yz, xz and xy. The elastic dipole is minus the formation energy's slope in the strain, with the atoms' chemical potentials fixed. The relaxation volume is that energy's slope in the pressure, where 1 Å³ is 6.24 meV/GPa. It's the crystal's change of volume at a fixed number of sites. An atom's listed neighbours are only its nearest, and may leave out bonds that are over about a tenth longer. A charged defect's values depend on where its electrons go, and have the Fermi level tied to the valence band's top unless they name the conduction band. Where a strain splits either edge, dipoles and slopes take its mean. The barrier is the saddle's energy over the lowest form's, which needn't lie beside it, and leaves out the defect's formation. The migration dipole is the saddle's less the mean over the lowest form's orientations, and a positive migration volume means that pressure raises the barrier. Under biaxial strain the crystal is a film on the named plane with a free face, and under uniaxial stress a bar along the named direction with free sides, both by linear elasticity. Slopes are for the printed orientation under each equivalent plane or direction. The series takes at each sign the one that lowers the energy most, as if the defect could turn, and does so for the form and the saddle separately, so it gives the easiest copy of this hop, which needn't be enough for long-range travel. The barrier's slopes hold only while a strain splits the lowest form's orientations by less than kT.", "notes": ["Another saddle on the path lay within 0.15 eV of this one, and could become the highest under strain.", "This charge needn't be the stable one at a given Fermi level.", "Without strain, one such path runs only along one line, or any equivalent one, and the search found none as low that spreads further."], "host_crystal": {"space_group": "P3_121", "a_b_c_Å": {"r²SCAN": [4.987, 4.987, 5.675], "HSE06": [5.066, 5.066, 5.698], "PBEsol": [4.989, 4.989, 5.691]}, "volume_per_atom_Å3": {"r²SCAN": 13.58, "HSE06": 14.07, "PBEsol": 13.63}, "bulk_modulus_GPa": {"r²SCAN": 40, "HSE06": 37, "PBEsol": 36}, "elastic_constants_in_r²SCAN_GPa": {"C11": 62, "C12": 24, "C13": 25, "C33": 111, "C44": 34, "C66": 19}, "band_gap_eV": {"r²SCAN": 4.22, "HSE06": 5.51, "PBEsol": 3.38}, "gap_under_pressure_meV_per_GPa": {"r²SCAN": 41.7, "HSE06": 56.0, "PBEsol": 31.1}}, "lowest_form": {"charge": 1, "net_spin_μB": 0, "structure_in_r²SCAN": {"point_group_within_0.1_Å": "2", "in_words": "One Au lies between the sites, with 2 O at 2.04 Å. The host's other largest moves are O by 0.30 Å.", "nearest_atoms_Å": ["Au 0.00 0.00 0.00", "O 1.79 0.91 0.40", "O -1.68 -1.10 -0.38"]}, "Bader_charges_and_volumes_in_r²SCAN": "Au +0.49 e and 21.3 Å³; the perfect host's Ge +2.56 e and 7.6 Å³; the perfect host's O -1.28 e and 16.6 Å³", "elastic_dipole_eV": {"r²SCAN": [6.1, 4.4, 5.2, -0.6, -1.0, 1.5], "HSE06": [5.2, 3.8, 4.2, -0.6, -1.0, 1.2], "PBEsol": [5.1, 3.7, 4.8, -0.5, -0.9, 1.2]}, "relaxation_volume_Å3": {"r²SCAN": 20.9, "HSE06": 19.3, "PBEsol": 19.7}, "relaxation_volume_with_the_Fermi_level_at_the_conduction_band_Å3": {"r²SCAN": 27.6, "HSE06": 28.2, "PBEsol": 24.7}}, "saddle": {"charge": 1, "net_spin_μB": 0, "structure_in_r²SCAN": {"point_group_within_0.1_Å": "1", "in_words": "One Au lies between the sites, with 2 O at 2.17 to 2.20 Å, 1 O at 2.38 Å and 1 Ge at 2.75 Å. The host's other largest moves are Ge by 0.48 Å, O by 0.42 Å, O by 0.39 Å and O by 0.39 Å.", "nearest_atoms_Å": ["Au 0.00 0.00 0.00", "O 0.64 -1.77 1.07", "O -1.75 1.02 -0.85", "O 0.46 2.33 0.12", "Ge -1.08 -1.92 1.66", "Ge -1.23 2.63 -0.32", "O -1.39 3.58 -1.74"]}, "Bader_charges_and_volumes_in_r²SCAN": "Au +0.51 e and 21.8 Å³", "elastic_dipole_eV": {"r²SCAN": [3.6, 9.3, 5.4, -1.9, -1.9, -2.2], "HSE06": [3.2, 8.1, 4.4, -1.5, -1.5, -2.0], "PBEsol": [3.0, 7.8, 5.1, -1.6, -1.9, -1.9]}, "relaxation_volume_Å3": {"r²SCAN": 25.1, "HSE06": 23.2, "PBEsol": 23.7}, "relaxation_volume_with_the_Fermi_level_at_the_conduction_band_Å3": {"r²SCAN": 31.8, "HSE06": 32.2, "PBEsol": 28.7}}, "hop": {"largest_moves_between_its_ends": "Au by (-1.1, -0.5, -0.9) Å", "barrier_eV": {"r²SCAN": 0.64, "HSE06": 0.54, "PBEsol": 0.64}, "migration_dipole_eV": {"r²SCAN": [-1.6, 4.0, 0.2, -1.9, -1.9, -2.2], "HSE06": [-1.3, 3.5, 0.2, -1.5, -1.5, -2.0], "PBEsol": [-1.4, 3.5, 0.3, -1.6, -1.9, -1.9]}, "migration_volume_Å3": {"r²SCAN": 4.2, "HSE06": 4.0, "PBEsol": 4.0}, "slopes_of_the_barrier": {"meV_per_%_of_biaxial_strain": {"(0 0 1)": {"r²SCAN": -23, "HSE06": -21, "PBEsol": -19}}, "meV_per_%_of_strain_under_uniaxial_stress": {"[1 0 0]": {"r²SCAN": 30, "HSE06": 24, "PBEsol": 26}, "[1 1 0]": {"r²SCAN": -1, "HSE06": -1, "PBEsol": -1}, "[0 1 0]": {"r²SCAN": -52, "HSE06": -47, "PBEsol": -44}}}, "classical_rates_with_an_assumed_prefactor_of_1e13_per_s": {"at_400_°C": {"log10_of_hops_per_s": {"r²SCAN": 8.2, "HSE06": 9.0, "PBEsol": 8.2}, "factor_at_1_GPa_of_pressure": {"r²SCAN": 0.64, "HSE06": 0.65, "PBEsol": 0.65}, "range_of_the_methods_in_decades": 0.8}}}, "agreement_of_the_methods": "Each of the defect's volumes and slopes has 3 methods. Of the 8 that aren't close to zero, they agree on every sign, and their range is a median 12% of the largest size.", "series_in_r²SCAN": {"hydrostatic_pressure": {"volume_change_%": [-1.5, 0.0, 1.5], "pressure_GPa": [0.62, 0.0, -0.58], "lowest_form": {"mean_distance_from_Au_to_its_2_nearest_O_Å": [2.043, 2.044, 2.045]}, "saddle": {"mean_distance_from_Au_to_its_3_nearest_O_Å": [2.246, 2.248, 2.251]}, "barrier_eV": [0.654, 0.637, 0.622]}, "biaxial_strain_on_(0 0 1)": {"strain_%": [-2.0, -1.0, 0.0, 1.0, 2.0], "stress_GPa": [-1.6, -0.77, 0.0, 0.72, 1.4], "volume_change_per_unit_strain": 1.54, "lowest_form": {"mean_distance_from_Au_to_its_2_nearest_O_Å": [2.04, 2.043, 2.044, 2.046, 2.048]}, "saddle": {"mean_distance_from_Au_to_its_3_nearest_O_Å": [2.236, 2.243, 2.248, 2.254, 2.26]}, "barrier_eV": [0.685, 0.661, 0.637, 0.614, 0.592]}, "uniaxial_stress_along_[1 0 0]_unless_another_is_named": {"strain_%": [-1.0, 0.0, 1.0], "stress_GPa": [-0.51, 0.0, 0.51], "volume_change_per_unit_strain": 0.52, "lowest_form": {"direction": ["[0 1 0]", null, "[1 0 0]"], "mean_distance_from_Au_to_its_2_nearest_O_Å": [2.048, 2.044, 2.047]}, "saddle": {"direction": ["[1 0 0]", null, "[0 1 0]"], "mean_distance_from_Au_to_its_3_nearest_O_Å": [2.25, 2.248, 2.255]}, "barrier_eV": [0.63, 0.637, 0.597]}}, "run_times": ["r²SCAN relaxation and search for lower states of the perfect supercell, in the DFT code (126 atoms): 163 s on 8 vCPUs (AMD EPYC).", "r²SCAN relaxation and search for lower states, in the DFT code (127 atoms): 210 s on 8 vCPUs (AMD EPYC 9755).", "r²SCAN relaxations and searches for lower states under strain of the perfect supercell, in the DFT code, 4 runs (126 atoms): 282 to 510 s each on 8 vCPUs (AMD EPYC).", "r²SCAN relaxations and searches for lower states under strain, in the DFT code (127 atoms): 2,116 s on 8 vCPUs (AMD EPYC 9755).", "r²SCAN saddle search and search for lower states, in the DFT code (127 atoms): 719 s on 8 vCPUs (AMD EPYC 9755).", "r²SCAN saddle searches and searches for lower states under strain, in the DFT code (127 atoms): 2,009 s on 8 vCPUs (AMD EPYC 9755).", "HSE06 relaxation and search for lower states of the perfect supercell, in the DFT code (126 atoms): 28 s on one H200.", "HSE06 relaxation and search for lower states, in the DFT code (127 atoms): 29 s on one H100.", "HSE06 saddle search and search for lower states, in the DFT code (127 atoms): 31 s on one H100.", "PBEsol relaxation and search for lower states of the perfect supercell, in the DFT code (126 atoms): 83 s on 8 vCPUs (AMD EPYC).", "PBEsol relaxation and search for lower states, in the DFT code (127 atoms): 98 s on 8 vCPUs (AMD EPYC 9755).", "PBEsol saddle search and search for lower states, in the DFT code (127 atoms): 176 s on 8 vCPUs (AMD EPYC 9755)."]}